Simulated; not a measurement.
{"formula": "La4IrPdTe2", "space_group": "P2/m", "property": "magnetic moments under pressure", "method": {"name": "r²SCAN+rVV10, from cells of slightly less and more volume with the shape and atoms relaxed, at 0 K", "program": "dft", "known_error": "In our tests of r²SCAN on three strongly magnetic metals, the net moment's fall with pressure was within 12% of the measured one in two of them, but three times too small in YFe₂, and in 29 crystals whose d ln m/d ln V was 1 or more, another meta-GGA found no magnetic order in half, and typically differed by a factor of two in the rest."}, "notes": ["The values leave out spin–orbit coupling."], "caution": "The crystal's structure or ground state is in some doubt; see the notes after the results.", "values": {"log_moment_slope_with_log_volume": null, "hydrostatic_bulk_modulus_GPa": 62.2}, "structure": {"cell": {"a": 7.432, "b": 4.285, "c": 8.029, "beta": 107.47}, "sites": [["La", "2m", 0.2496, 0, 0.786], ["La", "2n", 0.2296, 0.5, 0.2121], ["Ir", "1a", 0, 0, 0], ["Pd", "1e", 0.5, 0.5, 0], ["Te", "1f", 0, 0.5, 0.5], ["Te", "1g", 0.5, 0, 0.5]], "relaxed_in": "r²SCAN+rVV10", "starting_structure": "a calculated one from the Alexandria database"}, "ground_state": {"method": "r²SCAN+rVV10", "program": "dft", "energy_above_hull_meV_per_atom": 56, "magnetic_order": "ferromagnetic", "kind_of_order_is_decided_in_this_method": false}, "notes_on_the_results": {"notes": ["With 2% less and more volume (steps of 0.02 in ln V), and the shape and atoms relaxed, in the same magnetic order, the pressure changes by +1.30 and −1.19 GPa, which is a bulk modulus of 62.2 GPa. Each 1% of volume changes a by 0.37%, b by 0.38% and c by 0.25%, and the angles too.", "The moments are too weak for a slope, at 0.033 μB per atom. From the squeezed cell to the stretched one, the integral of the spin density's size is 0.028, 0.033 and 0.036 μB per atom.", "The remaining notes are on the crystal's structure and ground state.", "DFT often gives a metal weak moments that the real one lacks, so this one's may not be real."]}, "run_times": {"this_property": ["r²SCAN+rVV10 relaxation in a fixed cell, 7 runs (8 atoms, 384 k-points, spin-polarised): from 72 s (2 steps) to 1.9 min (3 steps) on 16 vCPUs, summing to 11 min."]}}